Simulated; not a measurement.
{"formula": "CuScAs2O7", "space_group": "C2", "property": "surface energy and band edges", "of": {"face": "(0 0 1)", "termination": "half a plane of O, with As at 0.43 Å beneath it as cut"}, "method": {"name": "r²SCAN on a slab, with HSE06 for the band edges that are marked so", "program": "dft", "known_error": "In our tests on ten faces, ionisation energies were on average 0.4 eV off in HSE06 and 0.8 in r²SCAN, and up to 1.1 and 1.7 too low (MgO), and seven faces' affinities 0.3 and 0.4 eV off on average, and up to 0.9 and 1.2; the surface energy is untested."}, "notes": ["The cut parts groups that share a corner in the crystal, and leaves the bridging O on only one of them. Such a face may bond again in a way that wasn't found, and lie much lower.", "The band edges given are the crystal's own.", "Broken As–O bonds may be left dangling, and a face that rebonds can have a far lower energy and other band edges.", "The surface stress is rough: in our test on one face of a metal, it went from 0.8 to 1.9 N/m with the mesh and the thickness.", "The cut leaves half of one plane on each side, and a face that ends in a whole plane can have very different values.", "The cut breaks 10.3 As–O (1.69 to 1.75 Å) bonds per nm², for the two new faces together.", "The slab is bare and stoichiometric. A learned potential (PET-OMat) chose its cut and starting positions, from which r²SCAN relaxed it, with its middle held. A reconstruction may have been missed.", "The remaining notes are on the crystal's structure and ground state.", "r²SCAN binds monovalent Cu in oxides too weakly against divalent Cu and the metal, by about 0.1 eV for each Cu atom in our test against measurement. So it makes Cu₂O unstable against CuO and Cu, though the real one is stable.", "r²SCAN puts Cu's and Ag's filled d levels too high, so such a compound's gap is typically 0.8 to 1.5 eV too narrow, and can close."], "caution": "Some of these results are doubtful; see the notes after them.", "structure": {"cell": {"a": 6.86, "b": 8.476, "c": 4.922, "beta": 103.93}, "sites": [["Cu", "2a", 0, 0, 0], ["Sc", "2a", 0, 0.6251, 0], ["As", "4c", 0.2104, 0.2865, 0.4104], ["O", "2b", 0, 0.2044, 0.5], ["O", "4c", 0.1155, 0.8075, 0.2853], ["O", "4c", 0.1559, 0.4624, 0.2656], ["O", "4c", 0.246, 0.1485, 0.1795]], "relaxed_in": "r²SCAN", "starting_structure": "a calculated one from the Open Quantum Materials Database", "slab": {"atoms": 110, "thickness_A": 23.9, "surface_cell": {"a": 6.86, "b": 8.48, "gamma": 90.0}}}, "values": {"surface_energy_J_per_m2": 0.4, "ionisation_energy_eV": 6.46, "electron_affinity_eV": 5.89, "ionisation_energy_hse06_eV": 7.41, "electron_affinity_hse06_eV": 5.28, "work_function_eV": 6.85, "gap_at_face_eV": 0.0, "tensile_surface_stress_averaged_over_directions_N_per_m": 1.1, "outer_atoms_move_out_from_slab_middle_A": {"O": 0.83}}, "ground_state": {"method": "r²SCAN", "program": "dft", "energy_above_hull_meV_per_atom": 60, "magnetic_order": "none"}, "notes_on_the_results": {"notes": ["Relaxing forms new As–O bonds of 1.75 Å in place of severed ones.", "It moves O atoms by up to 1.8 Å, so the values are of a face that has rearranged, and may no longer end as it was cut.", "The surface energy isn't converged with thickness: a thinner slab gives 0.45 J/m².", "The face has states of its own at the Fermi level. Moments or a larger reconstruction could open a gap and lower the energy.", "In the slab's middle the Fermi level lies 0.4 eV under the crystal's gap. In a thick crystal, charge would pass between the face and the inside and bend the bands, so the ionisation energy and the affinity may be too low by about as much.", "HSE06 was run on a mesh that is coarse for a slab with no gap, so its band edges are less sure."]}, "run_times": {"this_property": ["The learned potential PET-OMat, first guess at the structure, which DFT may not use (11 atoms): 9 s on 4 vCPUs (AMD EPYC).", "The learned potential PET-OMat, screening and relaxations of candidate slabs, 3 runs (at most 128 atoms): from 3.2 min (1 face) to 11 min (14 faces) on 16 vCPUs, summing to 18 min.", "r²SCAN relaxation in a fixed cell (66 atoms, 12 k-points, cell with vacuum, 7 steps): 6 s on one H100 GPU.", "r²SCAN relaxation in a fixed cell, 8 runs (cell with vacuum): from 79 s (88 atoms, 8 k-points, 9 steps) to 35 min (176 atoms, 15 k-points, 13 steps) on 16 vCPUs, summing to 68 min.", "r²SCAN single point (66 atoms, 56 k-points, cell with vacuum): 6 s on one H100 GPU.", "r²SCAN single point, 4 runs: from 41 s (11 atoms, 275 k-points) to 7.1 min (22 atoms, 784 k-points) on 4 vCPUs (Intel Xeon), summing to 13 min.", "r²SCAN single point, 12 runs: from 14 s (66 atoms, 9 k-points, cell with vacuum) to 8.6 min (110 atoms, 56 k-points, cell with vacuum) on 16 vCPUs, summing to 55 min.", "r²SCAN single point with band energies, 2 runs (cell with vacuum): 7.5 min (176 atoms, 35 k-points, bands at 14 k-points) and 12 min (110 atoms, 56 k-points, bands at 16 k-points) on 16 vCPUs.", "r²SCAN single point with band energies, 2 runs (11 atoms, bands at 1 k-point): 28 s (135 k-points) and 30 s (144 k-points) on 4 vCPUs (Intel Xeon).", "HSE06 single point with band energies (11 atoms, 135 k-points, bands at 3 k-points): 21 s on 16 vCPUs (Intel Xeon).", "HSE06 single point (66 atoms, 9 k-points, cell with vacuum): 4.2 min on 16 vCPUs (Intel Xeon).", "Together these used 45 vCPU-hours and 13 s of an H100.", "These runs were for 4 cuts of its faces together."]}}